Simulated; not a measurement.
{"series": "Core levels after adsorption of TiCl4 on bare oxides", "what_changes": "the oxide", "about": "These values are gathered from the members' own records, and the series may have further members that aren't given here. A pair of members is compared in the methods that have both. The methods disagree on it if two put it in opposite orders, each by more than any stated margin, and it's otherwise too close to tell if one is within that margin. Signs are counted likewise. A percentage is null where the mean size is within the margin. Agreement between methods doesn't show that they're right.", "quantities": [{"quantity": "Cl 2p3/2 binding energy from the clean face's vacuum level, in eV", "methods_and_checks": ["Plane-wave PAW DFT in VASP 6.6.1, as the difference of total energies with and without a core hole, corrected on a surface for the hole's periodic images. Each functional takes the same structure, which r²SCAN+rVV10 in our DFT code relaxed, mostly from a learned potential's proposal. Each element's binding energies are tied to one measured line, so the functionals' agreement on their size shows little, and it's their changes between members that test them. The runs have a frozen core, and on our test molecules r²SCAN's 2p shifts of Al, Si, P and S were on average 6 to 7% larger than all-electron PySCF's, by up to 0.6 eV, and some metals' were off by as large a share or more. A small shift whose initial- and final-state parts nearly cancel can be off by a larger one. A member with unlike atoms of an element gives the sort that its note names. Unless the quantity names an element, that atom can be of another element from one member to the next, as the one that binds comes first. Outside metals each face has its own zero, its vacuum level, so a change of binding energy between faces includes that of their potentials, and spectra wouldn't show it as it stands. Members can differ in their site and coverage, and their own records have the known errors."], "members": [{"member": "bare MgO(100)", "note": "2p3/2 of Cl in TiCl4, bonded to Ti, and to Mg of the surface; its sort is unchecked against measurements", "r²SCAN": 203.33, "HSE06": 203.34, "PBEsol": 203.33}, {"member": "bare α-Al₂O₃(0001)", "note": "2p3/2 of Cl in TiCl4, bonded to Ti, and to Al of the surface; the mean of 2 at 204.17 and 1 at 204.83 in r²SCAN; its own record has a doubt; its sort is unchecked against measurements", "r²SCAN": 204.39, "HSE06": 204.43, "PBEsol": 204.41}, {"member": "bare anatase TiO₂(101)", "note": "2p3/2 of Cl in TiCl4, bonded to Ti, and to Ti of the surface; its sort is unchecked against measurements", "r²SCAN": 203.68, "HSE06": 203.77, "PBEsol": 203.72}, {"member": "bare monoclinic ZrO₂(-111)", "note": "2p3/2 of Cl in TiCl4, bonded to Ti, and to Zr of the surface; its sort is unchecked against measurements", "r²SCAN": 204.03, "HSE06": 204.11, "PBEsol": 204.05}, {"member": "bare monoclinic HfO₂(-111)", "note": "2p3/2 of Cl in TiCl4, bonded to Ti, and to Hf of the surface; its sort is unchecked against measurements", "r²SCAN": 204.25, "HSE06": 204.31, "PBEsol": 204.25}], "agreement": {"margin": 0.1, "all methods": {"on_each_member's_sign": {"agree": 5, "disagree": 0}, "on_each_pair's_order": {"agree": 10, "disagree": 0}}, "HSE06 against r²SCAN": {"on_each_member's_sign": {"agree": 5, "disagree": 0}, "on_each_pair's_order": {"agree": 10, "disagree": 0}, "mean_difference": 0.056, "mean_absolute_difference_as_percent_of_the_mean_size": 0.0, "mean_absolute_difference_in_changes_between_members_as_percent_of_their_mean_size": 7.4}, "PBEsol against r²SCAN": {"on_each_member's_sign": {"agree": 5, "disagree": 0}, "on_each_pair's_order": {"agree": 10, "disagree": 0}, "mean_difference": 0.016, "mean_absolute_difference_as_percent_of_the_mean_size": 0.0, "mean_absolute_difference_in_changes_between_members_as_percent_of_their_mean_size": 3.7}}}, {"quantity": "shift from free TiCl4's Cl bonded to Ti, in eV", "methods_and_checks": ["Plane-wave PAW DFT in VASP 6.6.1, as the difference of total energies with and without a core hole, corrected on a surface for the hole's periodic images. Each functional takes the same structure, which r²SCAN+rVV10 in our DFT code relaxed, mostly from a learned potential's proposal. Each element's binding energies are tied to one measured line, so the functionals' agreement on their size shows little, and it's their changes between members that test them. The runs have a frozen core, and on our test molecules r²SCAN's 2p shifts of Al, Si, P and S were on average 6 to 7% larger than all-electron PySCF's, by up to 0.6 eV, and some metals' were off by as large a share or more. A small shift whose initial- and final-state parts nearly cancel can be off by a larger one. A member with unlike atoms of an element gives the sort that its note names. Unless the quantity names an element, that atom can be of another element from one member to the next, as the one that binds comes first. Outside metals each face has its own zero, its vacuum level, so a change of binding energy between faces includes that of their potentials, and spectra wouldn't show it as it stands. Members can differ in their site and coverage, and their own records have the known errors."], "members": [{"member": "bare MgO(100)", "note": "2p3/2 of Cl in TiCl4, bonded to Ti, and to Mg of the surface; counted from free TiCl4's Cl bonded to Ti; its sort is unchecked against measurements", "r²SCAN": -2.7, "HSE06": -2.72, "PBEsol": -2.7}, {"member": "bare α-Al₂O₃(0001)", "note": "2p3/2 of Cl in TiCl4, bonded to Ti, and to Al of the surface; the mean of 2 at -1.86 and 1 at -1.20 in r²SCAN; counted from free TiCl4's Cl bonded to Ti; its own record has a doubt; its sort is unchecked against measurements", "r²SCAN": -1.64, "HSE06": -1.63, "PBEsol": -1.62}, {"member": "bare anatase TiO₂(101)", "note": "2p3/2 of Cl in TiCl4, bonded to Ti, and to Ti of the surface; counted from free TiCl4's Cl bonded to Ti; its sort is unchecked against measurements", "r²SCAN": -2.35, "HSE06": -2.3, "PBEsol": -2.31}, {"member": "bare monoclinic ZrO₂(-111)", "note": "2p3/2 of Cl in TiCl4, bonded to Ti, and to Zr of the surface; counted from free TiCl4's Cl bonded to Ti; its sort is unchecked against measurements", "r²SCAN": -2.0, "HSE06": -1.95, "PBEsol": -1.98}, {"member": "bare monoclinic HfO₂(-111)", "note": "2p3/2 of Cl in TiCl4, bonded to Ti, and to Hf of the surface; counted from free TiCl4's Cl bonded to Ti; its sort is unchecked against measurements", "r²SCAN": -1.78, "HSE06": -1.75, "PBEsol": -1.77}], "agreement": {"margin": 0.1, "all methods": {"on_each_member's_sign": {"agree": 5, "disagree": 0}, "on_each_pair's_order": {"agree": 10, "disagree": 0}}, "HSE06 against r²SCAN": {"on_each_member's_sign": {"agree": 5, "disagree": 0}, "on_each_pair's_order": {"agree": 10, "disagree": 0}, "mean_difference": 0.024, "mean_absolute_difference_as_percent_of_the_mean_size": 1.5, "mean_absolute_difference_in_changes_between_members_as_percent_of_their_mean_size": 6.7}, "PBEsol against r²SCAN": {"on_each_member's_sign": {"agree": 5, "disagree": 0}, "on_each_pair's_order": {"agree": 10, "disagree": 0}, "mean_difference": 0.018, "mean_absolute_difference_as_percent_of_the_mean_size": 0.9, "mean_absolute_difference_in_changes_between_members_as_percent_of_their_mean_size": 3.3}}}, {"quantity": "shift from the substrate's own line, of a surface atom that the species has changed, in eV", "methods_and_checks": ["Plane-wave PAW DFT in VASP 6.6.1, as the difference of total energies with and without a core hole, corrected on a surface for the hole's periodic images. Each functional takes the same structure, which r²SCAN+rVV10 in our DFT code relaxed, mostly from a learned potential's proposal. Each element's binding energies are tied to one measured line, so the functionals' agreement on their size shows little, and it's their changes between members that test them. The runs have a frozen core, and on our test molecules r²SCAN's 2p shifts of Al, Si, P and S were on average 6 to 7% larger than all-electron PySCF's, by up to 0.6 eV, and some metals' were off by as large a share or more. A small shift whose initial- and final-state parts nearly cancel can be off by a larger one. A member with unlike atoms of an element gives the sort that its note names. Unless the quantity names an element, that atom can be of another element from one member to the next, as the one that binds comes first. Outside metals each face has its own zero, its vacuum level, so a change of binding energy between faces includes that of their potentials, and spectra wouldn't show it as it stands. Members can differ in their site and coverage, and their own records have the known errors."], "members": [{"member": "bare MgO(100)", "note": "2p3/2 of surface Mg bonded to 5 O, and to Cl of the species; its sort is unchecked against measurements", "r²SCAN": 0.89, "HSE06": 0.93, "PBEsol": 0.85}, {"member": "bare α-Al₂O₃(0001)", "note": "1s of surface O bonded to 3 Al, and to Ti of the species; the mean of 1 at 0.71 and 2 at 1.06 in r²SCAN; its own record has a doubt; its sort is unchecked against measurements", "r²SCAN": 0.94, "HSE06": 1.03, "PBEsol": 0.89}, {"member": "bare anatase TiO₂(101)", "note": "2p3/2 of surface Ti bonded to 5 O, and to Cl of the species; its own record has a doubt; its sort is unchecked against measurements. Its energy was slow to settle, probably as electrons drifted into a level that the hole pulls down, so every functional's value may include some or all of that transfer.", "HSE06": -0.05, "PBEsol": -0.05}, {"member": "bare monoclinic ZrO₂(-111)", "note": "3d5/2 of surface Zr bonded to 6 O, and to Cl of the species; its sort is unchecked against measurements", "r²SCAN": 0.08, "HSE06": 0.09, "PBEsol": 0.06}, {"member": "bare monoclinic HfO₂(-111)", "note": "4f7/2 of surface Hf bonded to 6 O, and to Cl of the species; its sort is unchecked against measurements", "r²SCAN": 0.14, "HSE06": 0.16, "PBEsol": 0.12}]}, {"quantity": "Ti 2p3/2 binding energy from the clean face's vacuum level, in eV", "methods_and_checks": ["Plane-wave PAW DFT in VASP 6.6.1, as the difference of total energies with and without a core hole, corrected on a surface for the hole's periodic images. Each functional takes the same structure, which r²SCAN+rVV10 in our DFT code relaxed, mostly from a learned potential's proposal. Each element's binding energies are tied to one measured line, so the functionals' agreement on their size shows little, and it's their changes between members that test them. The runs have a frozen core, and on our test molecules r²SCAN's 2p shifts of Al, Si, P and S were on average 6 to 7% larger than all-electron PySCF's, by up to 0.6 eV, and some metals' were off by as large a share or more. A small shift whose initial- and final-state parts nearly cancel can be off by a larger one. A member with unlike atoms of an element gives the sort that its note names. Unless the quantity names an element, that atom can be of another element from one member to the next, as the one that binds comes first. Outside metals each face has its own zero, its vacuum level, so a change of binding energy between faces includes that of their potentials, and spectra wouldn't show it as it stands. Members can differ in their site and coverage, and their own records have the known errors."], "members": [{"member": "bare α-Al₂O₃(0001)", "note": "2p3/2 of Ti in TiCl4, bonded to 4 Cl, and to 3 O of the surface; its own record has a doubt; its sort is unchecked against measurements. Its energy was slow to settle, probably as electrons drifted into a level that the hole pulls down, so every functional's value may include some or all of that transfer. Its values, but for PBEsol's, are from a second start, which stops sooner, with less transfer of electrons, and where a transfer is real the first may be the better.", "HSE06": 463.72, "PBEsol": 462.98}, {"member": "bare anatase TiO₂(101)", "note": "2p3/2 of Ti in TiCl4, bonded to 4 Cl, and to 2 O of the surface; its sort is unchecked against measurements", "r²SCAN": 463.38, "HSE06": 463.54, "PBEsol": 462.95}, {"member": "bare monoclinic ZrO₂(-111)", "note": "2p3/2 of Ti in TiCl4, bonded to 4 Cl, and to O of the surface; its own record has a doubt; its sort is unchecked against measurements. Its energy was slow to settle, probably as electrons drifted into a level that the hole pulls down, so every functional's value may include some or all of that transfer.", "r²SCAN": 463.2, "HSE06": 463.4, "PBEsol": 462.8}, {"member": "bare monoclinic HfO₂(-111)", "note": "2p3/2 of Ti in TiCl4, bonded to 4 Cl, and to O of the surface; its own record has a doubt; its sort is unchecked against measurements. Its energy was slow to settle, probably as electrons drifted into a level that the hole pulls down, so every functional's value may include some or all of that transfer. Its values, but for PBEsol's, are from a second start, which stops sooner, with less transfer of electrons, and where a transfer is real the first may be the better.", "HSE06": 463.59, "PBEsol": 462.98}]}, {"quantity": "shift from free TiCl4's Ti bonded to 4 Cl, in eV", "methods_and_checks": ["Plane-wave PAW DFT in VASP 6.6.1, as the difference of total energies with and without a core hole, corrected on a surface for the hole's periodic images. Each functional takes the same structure, which r²SCAN+rVV10 in our DFT code relaxed, mostly from a learned potential's proposal. Each element's binding energies are tied to one measured line, so the functionals' agreement on their size shows little, and it's their changes between members that test them. The runs have a frozen core, and on our test molecules r²SCAN's 2p shifts of Al, Si, P and S were on average 6 to 7% larger than all-electron PySCF's, by up to 0.6 eV, and some metals' were off by as large a share or more. A small shift whose initial- and final-state parts nearly cancel can be off by a larger one. A member with unlike atoms of an element gives the sort that its note names. Unless the quantity names an element, that atom can be of another element from one member to the next, as the one that binds comes first. Outside metals each face has its own zero, its vacuum level, so a change of binding energy between faces includes that of their potentials, and spectra wouldn't show it as it stands. Members can differ in their site and coverage, and their own records have the known errors."], "members": [{"member": "bare α-Al₂O₃(0001)", "note": "2p3/2 of Ti in TiCl4, bonded to 4 Cl, and to 3 O of the surface; counted from free TiCl4's Ti bonded to 4 Cl; its own record has a doubt; its sort is unchecked against measurements. Its energy was slow to settle, probably as electrons drifted into a level that the hole pulls down, so every functional's value may include some or all of that transfer. Its values, but for PBEsol's, are from a second start, which stops sooner, with less transfer of electrons, and where a transfer is real the first may be the better.", "HSE06": -1.23, "PBEsol": -1.57}, {"member": "bare anatase TiO₂(101)", "note": "2p3/2 of Ti in TiCl4, bonded to 4 Cl, and to 2 O of the surface; counted from free TiCl4's Ti bonded to 4 Cl; its sort is unchecked against measurements", "r²SCAN": -1.58, "HSE06": -1.41, "PBEsol": -1.61}, {"member": "bare monoclinic ZrO₂(-111)", "note": "2p3/2 of Ti in TiCl4, bonded to 4 Cl, and to O of the surface; counted from free TiCl4's Ti bonded to 4 Cl; its own record has a doubt; its sort is unchecked against measurements. Its energy was slow to settle, probably as electrons drifted into a level that the hole pulls down, so every functional's value may include some or all of that transfer.", "r²SCAN": -1.76, "HSE06": -1.56, "PBEsol": -1.75}, {"member": "bare monoclinic HfO₂(-111)", "note": "2p3/2 of Ti in TiCl4, bonded to 4 Cl, and to O of the surface; counted from free TiCl4's Ti bonded to 4 Cl; its own record has a doubt; its sort is unchecked against measurements. Its energy was slow to settle, probably as electrons drifted into a level that the hole pulls down, so every functional's value may include some or all of that transfer. Its values, but for PBEsol's, are from a second start, which stops sooner, with less transfer of electrons, and where a transfer is real the first may be the better.", "HSE06": -1.37, "PBEsol": -1.57}]}]}